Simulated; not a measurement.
{"property": "adsorption energy", "adsorbate": "Co(CO)3(NO)", "adsorbate_name": "tricarbonyl(nitrosyl)cobalt", "adsorbate_formula": "C3CoNO4", "surface": "a free monolayer of MoS₂", "series": ["Adsorption of compounds of Co on a free monolayer of MoS₂, changing the ligands"], "definition": "The energy of the slab with one adsorbate, less those of the relaxed clean slab and the free adsorbate, so that a negative one means binding. It has no zero-point, thermal or spin–orbit term.", "method": "Plane-wave PAW DFT, with a dipole correction and Gaussian smearing of 0.01 eV, extrapolated to none. r²SCAN+rVV10 relaxed the slabs at a cutoff of 570 eV with a shifted 2×2 mesh. rev-vdW-DF2, RPBE-D3, HSE06-D3 and ωB97M-V are self-consistent single points on those structures, at 510 eV (570 for ωB97M-V). D3 is the dftd3 library's, with zero damping for RPBE and Becke–Johnson damping for HSE06. The free adsorbate is in a box, at Γ, relaxed from a conformer that the learned potential OrbMol chose. The DFT code's cutoffs are the middle of a smooth edge, and its single points have its search for lower electronic states. The slab's runs have no spin, and that with the adsorbate was tested for a magnetic state.", "slab": "The sheet has the bulk crystal's lattice, and one atom is held so that it can't drift. Its cell has 32 S and 16 Mo, and one adsorbate on one side, which is 0.72 per nm².", "search": "The learned potential PET-MAD with D3 and another learned potential proposed poses from 240 starts and 48 further moves. DFT took a few steps in 10 trials, and went on to relax 4. The search was for the whole molecule, and didn't look for its reactions, whose products may lie much lower. Starts were put in contact, so a barrier may lie between the gas and a structure here.", "known_errors": "Against 9 measured energies of hydrocarbons, N₂ and CO on graphite or graphene, r²SCAN+rVV10 passed our check. It missed them by 0.01 eV on average (3% of their mean), and changes between like cases by 0.02 eV (7%). The other methods' errors in the energies were 6% in rev-vdW-DF2 and 6% in RPBE-D3. None of those adsorbates had Co, so this case counts as unchecked. In 76 adsorptions of molecules on silicon and, less often, its oxide and nitride, mostly weak ones, the mean differences from our values corrected to CCSD(T) were 8% (0.05 eV) for r²SCAN+rVV10, 10% for rev-vdW-DF2, 12% for ωB97M-V, 15% for RPBE-D3 and 17% for HSE06-D3. In 70 random cases, two searches that were at least as thorough as this one differed by over 0.05 eV in five (by up to 1.2 eV, or about 50%), and in a sixth only one of them found a minimum with the molecule whole. So a lower structure is missed in a few per cent or more. In 25 cases, 1.3 to 2 times the area moved the energy by 0.02 eV on average (1%), and 0.19 at most. In 27 cases on nine crystalline faces, a slab half as thick again moved it by 0.01 eV on average (1%) and 0.08 at most, but on rutile TiO₂(110) the thickness moved it by up to 0.3 eV (12%).", "adsorption_energy_eV": {"r²SCAN+rVV10": -0.4, "rev-vdW-DF2": -0.35, "RPBE-D3": -0.41, "HSE06-D3": -0.56, "ωB97M-V": -0.46}, "agreement": "The 5 functionals agree on the sign. They span 0.21 eV, or 53% of r²SCAN+rVV10's value.", "in_r²SCAN+rVV10": {"geometry": {"about": "A bond here is a distance within 0.4 Å of the sum of two covalent radii, or 0.3 Å with H.", "binding": "No atom of it is within bonding distance of the surface, and it has no ordinary hydrogen bond.", "pair_that_comes_nearest_to_a_bond_ang": {"adsorbate N to surface S": 3.44}, "height_of_its_lowest_O_over_the_outermost_S_ang": 2.98, "largest_move_in_the_slab_but_for_H_ang": {"S": 0.01}, "shortest_distance_to_its_periodic_images_ang": 8.46}, "parts_of_the_energy_eV": {"straining_the_slab": 0.0, "straining_the_adsorbate": 0.0, "joining_the_two_in_those_shapes": -0.4}, "rVV10's_term_within_the_whole_eV": -0.31, "bader_charges_e": {"net_on_the_adsorbate's_atoms": -0.02}, "dipole_of_the_free_adsorbate_debye": 0.54, "shift_of_the_vacuum_level_on_adsorption_eV": -0.01, "structure": {"about": "In Å, from the slab's nearest atom, with z along the outward normal.", "cell_ang": [[12.693, 0.0, 0.0], [-6.346, 10.992, 0.0], [0.0, 0.0, 24.0]], "adsorbate": ["Co -1.41 0.78 3.82", "C -3.10 1.09 3.36", "O -4.20 1.27 3.09", "C -1.49 0.94 5.60", "O -1.53 1.03 6.73", "C -0.58 2.29 3.36", "O -0.02 3.25 3.08", "N -0.73 -0.62 3.31", "O -0.24 -1.61 2.98"], "nearest_atoms_of_the_slab": ["S 0.00 0.00 0.00", "S -1.59 -2.75 0.00", "S -4.76 2.75 0.00", "S -1.59 2.74 0.00", "S -3.17 -0.01 0.00", "S 1.59 2.74 0.00", "S 1.58 -2.75 0.01", "S 0.00 5.49 0.01", "S -6.35 0.00 0.01", "Mo 0.00 -1.83 -1.55"]}}, "orbital_levels_from_the_vacuum_eV": {"about": "A thin slab's edges differ from a thick crystal's, and may be those of either face. An empty level within 1.2 eV of the vacuum is left out.", "r²SCAN+rVV10": {"clean_slab_over_the_whole_zone": {"highest_filled": -6.16, "lowest_empty": -4.4}, "free_adsorbate": {"highest_filled": -6.6, "lowest_empty": -3.25}, "clean_slab_on_the_mesh": {"highest_filled": -6.19, "lowest_empty": -4.34}, "with_the_adsorbate_on_the_mesh": {"highest_filled": -6.17, "lowest_empty": -4.33, "shares_of_those_on_the_adsorbate": [0.01, 0.0]}}, "HSE06": {"clean_slab_over_the_whole_zone": {"highest_filled": -6.38, "lowest_empty": -4.23}, "free_adsorbate": {"highest_filled": -7.08, "lowest_empty": -2.65}, "clean_slab_on_the_mesh": {"highest_filled": -6.44, "lowest_empty": -4.16}, "with_the_adsorbate_on_the_mesh": {"highest_filled": -6.42, "lowest_empty": -4.14, "shares_of_those_on_the_adsorbate": [0.0, 0.0]}}}, "runs_below": "They are those on the slab with its adsorbate, and any that ran out of memory. The references' had like inputs, and are left out with their warnings. The first steps were stopped after six on purpose, which the DFT code can call a failure.", "run_times": ["relaxations with a learned potential, and not DFT (57 atoms): 15 s on one shared H100.", "search for poses with the learned potential PET-MAD-S 1.6.0 and D3 (57 atoms): 628 s on 16 vCPUs (AMD EPYC).", "r²SCAN+rVV10 first steps from several poses in the DFT code, 3 runs (57 atoms): 326 to 636 s each on 8 vCPUs (AMD EPYC, Intel Xeon).", "r²SCAN+rVV10 relaxation, 4 runs (57 atoms): 59 to 431 s each on 8 vCPUs (AMD EPYC, Intel Xeon).", "r²SCAN+rVV10 single point, 2 runs (57 atoms): 889 to 1,648 s each on 8 vCPUs (Intel Xeon).", "rev-vdW-DF2 and RPBE single points (57 atoms): 76 s on 8 vCPUs (AMD EPYC).", "HSE06 single point (57 atoms): 739 s on 8 vCPUs (AMD EPYC).", "run in the DFT code that needed more memory: 1,963 s on 8 vCPUs (Intel Xeon).", "ωB97M-V single point (57 atoms): 3,949 s on 16 vCPUs (Intel Xeon)."]}